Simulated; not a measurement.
{"formula": "Cs3Ir2H9", "space_group": "P6_3/mmc", "property": "band gap", "method": {"name": "HSE06, without phonons or spin–orbit coupling, but for the values that name the coupling", "program": "dft", "known_error": "In our tests on nine compounds of Pd, Pt or Ir without moments, none an oxide, fluoride or chloride, HSE06 missed the measured gap by 0.3 eV on average, either way."}, "notes": ["If this gap lies between the filled and the empty d levels of Ir, excitations within that shell can absorb light far below it.", "HSE06's band edges were sought on its k-mesh, at points where the ground state's bands lie at or near their edges, and where its own levels pointed to a narrower gap. So a place that symmetry doesn't fix is usually taken from those bands, and is only rough.", "The change that spin–orbit coupling makes to the gap is from HSE06 made self-consistent with it.", "Coordinates of k are in the reciprocal axes of the conventional cell."], "values": {"band_gap_eV": 3.51, "gap_type": "indirect", "valence_top_at": "Γ", "conduction_bottom_at": "near k = (0.43, 0, 0)", "least_direct_gap_eV": 3.6, "least_direct_gap_at": "near k = (0.33, 0, 0)", "band_gap_with_spin_orbit_eV": 3.47, "least_direct_gap_with_spin_orbit_eV": 3.54}, "structure": {"cell": {"a": 6.289, "c": 15.42}, "sites": [["Cs", "2b", 0, 0, 0.25], ["Cs", "4f", "1/3", "2/3", 0.0879], ["Ir", "4f", "1/3", "2/3", 0.6681], ["H", "6h", 0.5419, 0.0838, 0.25], ["H", "12k", 0.2215, 0.443, 0.5998]], "relaxed_in": "r²SCAN", "starting_structure": "a calculated one from the Alexandria database"}, "ground_state": {"method": "r²SCAN", "program": "dft", "energy_above_hull_meV_per_atom": 0, "band_gap_eV": 2.6, "band_gap_with_spin_orbit_eV": 2.56, "magnetic_order": "none"}, "run_times": {"this_property": ["HSE06 single point with band energies, 2 runs (28 atoms): 21 s (18 k-points, bands at 1 k-point) and 33 s (32 k-points, bands at 4 k-points) on 16 vCPUs (AMD EPYC).", "HSE06+SOC single point with band energies (28 atoms, 18 k-points, bands at 1 k-point): 60 s on 32 vCPUs (AMD EPYC).", "Together these used 46 vCPU-minutes."]}}